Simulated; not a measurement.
{"material": "Im-3m Nb(110) on P6₃/mmc La(0001)", "family": "joints between two conductors", "design": {"substrate": "La", "film": "Nb", "fit": 1}, "method": "One abrupt interface between two stoichiometric slabs in vacuum, at 0 K, with the film strained to the substrate. Indices are on the axes of each space group's standard setting. Each crystal was relaxed beforehand in r²SCAN+rVV10 in VASP. The learned potential PET-MAD ranked its faces and endings, and with D3 chose the arrangement, and but for magnetic metals and some other magnets set the film's thinning and inner displacements and each slab's far face, which DFT holds as they are. r²SCAN+rVV10 in our DFT code (PAW, 480 eV, dipole correction) relaxed up to 6 Å on each side of the interface, and the same atoms of each slab alone, for up to three pairs of endings. The values are those of the pair with the highest work of separation less the cost of its two cuts, which is the potential's less what the bare slabs gain in DFT.", "check_against_measurements": {"summary": "The works were compared with published values for 30 pairs. The 6 pairs of solid elements, whose values rest on estimated surface energies, were 0.27 J/m² off (root mean square), but the 24 of a metal on a carbide, nitride or boride, mostly measured as liquid drops and then raised by 28% (the median by which the solid metals' calculated surface energies exceed their liquids' measured surface tensions), were 1.3 J/m² too high on average, and their differences hardly beat predicting none (1.15 against 1.26 J/m²). The work functions of 41 faces, nearly all of elements, were 0.31 eV off, and 0.11 eV too low on average. Works between other compounds, and the distance, are unchecked. About a fifth of the library was added after this comparison: most of its magnets, ordered alloys and semimetals, every crystal of over 24 atoms, and those with Pr, Nd or a noble gas.", "properties": {"work of separation": {"bar": "missed, with an error in a change of 1.18 J/m², against a bar of 0.45 and 1.44 for predicting no change", "least_change_taken_as_resolved": "1.45 J/m²"}, "contact potential": {"bar": "missed, with an error in a change of 0.41 eV, against a bar of 0.30 and 0.82 for predicting no change", "least_change_taken_as_resolved": "0.45 eV"}}}, "warnings": ["Nothing tests how far the two crystals would react in time, or whether this interface could be grown. Other faces, endings or oxygen contents can give very different values."], "substrate": {"formula": "La", "space_group": "P6_3/mmc", "lattice_lengths_A": [3.75, 3.75, 11.956], "face": "(0001)", "cells_in_the_ending": 1, "outer_planes_before_relaxing": "La, La at 3.0 Å", "bare_work_function_eV": 3.35}, "film": {"formula": "Nb", "space_group": "Im-3m", "lattice_lengths_A": [3.294, 3.294, 3.294], "face": "(110)", "cells_in_the_ending": 1, "outer_planes_before_relaxing": "Nb, Nb at 2.3 Å", "note": "The lattice lengths are the unstrained crystal's, and the bare levels the strained film's.", "bare_work_function_eV": 4.7}, "fit": "8 cells of Nb(110) on 5 of La(0001), with [001] along [1-100], in 60.9 Å² and 60 atoms; the film is strained by +0.6% and −1.4% in the plane and +0.5% along its normal", "values": {"work_of_separation_J_per_m2": 2.68, "shortest_distance_across_A": 2.86, "contact_potential_eV": 1.35}, "standard_errors": {}, "definitions": {"work_of_separation_J_per_m2": "The energy to part the interface into two relaxed slabs, with the film still strained.", "shortest_distance_across_A": "The shortest distance between an atom of the substrate and one of the film.", "contact_potential_eV": "The film's work function less the substrate's, on the bare faces that join."}, "search": ["the learned potential PET-MAD, with D3's dispersion, relaxed 32 placings, and has a work of separation of 2.66 J/m² for this one", "La ends, before relaxing and in one cell of its face, in La, La at 3.0 Å"], "other_endings": [], "bonding": "shortest distance across 2.86 Å (Nb–La, the film's atom first); contacts within 1.17 times their covalent radii and 0.7 Å of both atoms' shortest: Nb–La 18.1 per nm² at 2.86–3.49 Å", "structure": {"cell_A": [[0.0, 6.496, 0.0], [-9.376, -3.248, 0.0], [0.0, 0.0, 34.56]], "symbols": "La La La La La La La La La La La La La La La La La La La La Nb Nb Nb Nb Nb Nb Nb Nb Nb Nb Nb Nb Nb Nb Nb Nb Nb Nb Nb Nb Nb Nb Nb Nb Nb Nb Nb Nb Nb Nb Nb Nb Nb Nb Nb Nb Nb Nb Nb Nb", "substrate_atoms": 20, "positions_from_the_learned_potential_A": [[-7.5, 2.16, 6.97], [-7.49, -0.01, 9.74], [-5.65, 1.25, 12.75], [-7.56, 0.34, 15.59], [-3.75, 2.16, 6.97], [-3.74, -0.01, 9.74], [-1.79, 1.25, 12.82], [-3.71, 0.33, 15.59], [-5.62, -1.09, 6.97], [-5.61, 3.24, 9.74], [-3.82, 4.28, 12.94], [-5.64, 3.47, 15.74], [-9.37, -1.09, 6.97], [-9.36, 3.24, 9.74], [-7.51, -2.2, 12.95], [-0.06, 0.09, 15.79], [-1.87, 5.41, 6.97], [-1.86, 3.24, 9.74], [-0.13, 4.52, 12.77], [-1.84, 3.34, 15.77], [-5.62, 4.08, 27.59], [-5.62, 2.46, 25.35], [-5.62, 4.09, 23.0], [-5.62, 2.44, 20.67], [-5.62, 4.1, 18.44], [-3.27, 2.46, 27.59], [-3.27, 0.84, 25.35], [-3.27, 2.46, 23.0], [-3.29, 0.83, 20.65], [-3.33, 2.43, 18.36], [-7.96, 2.46, 27.59], [-7.96, 0.84, 25.35], [-7.96, 2.46, 23.0], [-7.95, 0.83, 20.65], [-7.91, 2.43, 18.36], [-5.62, 0.83, 27.59], [-5.62, -0.79, 25.35], [-5.62, 0.84, 23.0], [-5.62, -0.78, 20.66], [-5.62, 0.8, 18.28], [-3.27, -0.79, 27.59], [-3.27, 4.09, 25.35], [-3.27, -0.78, 23.0], [-3.27, 4.09, 20.66], [-3.23, -0.86, 18.34], [-0.93, 4.08, 27.59], [-0.93, 2.46, 25.35], [-0.93, 4.09, 23.0], [-0.94, 2.45, 20.66], [-0.84, 4.09, 18.37], [-7.96, -0.79, 27.59], [-7.96, -2.41, 25.35], [-7.96, -0.78, 23.0], [-7.96, -2.41, 20.66], [-8.0, -0.86, 18.34], [-0.93, 0.83, 27.59], [-0.93, 5.71, 25.35], [-0.93, 0.84, 23.0], [-0.93, 5.7, 20.66], [-1.03, 0.85, 18.38]], "relaxed_positions_A": [[-7.5, 2.16, 6.97], [-7.49, -0.01, 9.74], [-5.62, 1.14, 12.7], [-7.56, 0.19, 15.69], [-3.75, 2.16, 6.97], [-3.74, -0.01, 9.74], [-1.85, 1.19, 12.73], [-3.69, 0.18, 15.71], [-5.62, -1.09, 6.97], [-5.61, 3.24, 9.74], [-3.73, 4.44, 12.74], [-5.63, 3.31, 15.69], [-9.37, -1.09, 6.97], [-9.36, 3.24, 9.74], [-7.53, -2.06, 12.75], [-0.02, 0.01, 15.79], [-1.87, 5.41, 6.97], [-1.86, 3.24, 9.74], [-0.03, 4.44, 12.74], [-1.86, 3.27, 15.79], [-5.6, 4.04, 27.61], [-5.6, 2.42, 25.38], [-5.6, 4.04, 23.02], [-5.6, 2.41, 20.7], [-5.59, 4.06, 18.46], [-3.26, 2.41, 27.61], [-3.26, 0.79, 25.38], [-3.26, 2.42, 23.02], [-3.26, 0.79, 20.7], [-3.32, 2.39, 18.39], [-7.95, 2.41, 27.61], [-7.95, 0.79, 25.38], [-7.94, 2.42, 23.02], [-7.94, 0.79, 20.7], [-7.88, 2.4, 18.37], [-5.6, 0.79, 27.61], [-5.6, -0.83, 25.38], [-5.6, 0.8, 23.02], [-5.6, -0.83, 20.7], [-5.61, 0.76, 18.36], [-3.26, -0.83, 27.61], [-3.26, 4.04, 25.38], [-3.26, -0.83, 23.02], [-3.26, 4.03, 20.7], [-3.21, -0.88, 18.44], [-0.91, 4.04, 27.61], [-0.91, 2.42, 25.38], [-0.91, 4.04, 23.02], [-0.91, 2.41, 20.71], [-0.84, 4.05, 18.43], [-7.95, -0.83, 27.61], [-7.95, -2.45, 25.38], [-7.94, -0.83, 23.02], [-7.94, -2.46, 20.7], [-7.98, -0.88, 18.44], [-0.91, 0.79, 27.61], [-0.91, 5.67, 25.38], [-0.91, 0.8, 23.02], [-0.91, 5.67, 20.7], [-0.99, 0.81, 18.43]], "largest_force_eV_per_A": 0.055}, "run_times": ["structure search with the learned potential PET-MAD and D3 (60 atoms): 67 s on 16 vCPUs (Intel Xeon).", "r²SCAN+rVV10 relaxation of a slab in our DFT code, 2 runs (40 to 60 atoms): 45 to 677 s each on 16 vCPUs (Intel Xeon).", "r²SCAN+rVV10 single point of a slab in our DFT code, 2 runs (40 to 60 atoms): 172 to 193 s each on 16 vCPUs (Intel Xeon).", "r²SCAN+rVV10 relaxation of a slab in our DFT code (20 atoms): 126 s on 16 vCPUs (Intel Xeon).", "r²SCAN+rVV10 single point of a slab in our DFT code (20 atoms): 79 s on 16 vCPUs (Intel Xeon)."]}